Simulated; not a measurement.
{"formula": "La2Ni4SbP3", "space_group": "P-4m2", "property": "relaxed structure and formation energy", "method": {"name": "r²SCAN", "program": "dft", "known_error": "On compounds other than oxides and halides in our tests, it missed measured formation enthalpies by 0.06 eV per atom and volumes by 1.6% on average. Its competing phases and elements may have used any of our builds. Put on one zero, their energies agreed within 0.13 meV per atom in nine of ten, but about one magnetic run in fifty ended in another state."}, "notes": ["A learned potential took the relaxation's first steps, and DFT finished it. No distortion of lower symmetry was looked for, except any that an order of spins or orbitals brings, so the crystal may be unstable against one.", "The values with spin–orbit coupling rest on a further run, with no atom moved. All the others leave it out.", "The hull is built from a list of measured and predicted phases of these elements, in the same method. Most of those were relaxed by a learned potential and then loosely by DFT, which in a few left the potential's cell as it was.", "In our tests the cohesive energies of 22 transition metals missed by 0.4 eV per atom on average, and a compound carries its elements' errors in proportion.", "The states at the Fermi level are averaged over about 0.1 eV.", "A label such as Ni1 counts that element's sites, in the structure's order.", "Our list of phases has no other structure of this formula, so none was compared."], "structure": {"cell": {"a": 4.169, "c": 9.539}, "sites": [["La", "2g", 0, 0.5, 0.233], ["Ni", "1a", 0, 0, 0], ["Ni", "1b", 0.5, 0.5, 0], ["Ni", "2g", 0, 0.5, 0.6351], ["Sb", "1c", 0.5, 0.5, 0.5], ["P", "1d", 0, 0, 0.5], ["P", "2g", 0, 0.5, 0.8782]], "relaxed_in": "r²SCAN", "before_relaxation": {"source": "a calculated one from the Alexandria database", "space_group": "P-4m2", "cell": {"a": 4.167, "c": 9.65}, "sites": [["La", "2g", 0, 0.5, 0.2332], ["Ni", "1a", 0, 0, 0], ["Ni", "1b", 0.5, 0.5, 0], ["Ni", "2g", 0, 0.5, 0.6387], ["Sb", "1c", 0.5, 0.5, 0.5], ["P", "1d", 0, 0, 0.5], ["P", "2g", 0, 0.5, 0.8781]]}}, "values": {"formation_energy_eV_per_atom": -0.901, "energy_above_hull_meV_per_atom": 125, "cohesive_energy_eV_per_atom": 4.82, "band_gap_eV": 0.0, "states_at_fermi_level_per_eV_per_atom": 0.43, "unenhanced_sommerfeld_coefficient_mJ_per_K2_per_mol_of_atoms": 1.01, "density_g_per_cm3": 7.28, "volume_Å3_per_atom": 16.58, "magnetic_order": "none", "formation_energy_with_spin_orbit_eV_per_atom": -0.901, "band_gap_with_spin_orbit_eV": 0.0, "states_at_fermi_level_with_spin_orbit_per_eV_per_atom": 0.43, "dimensions_of_bonding": 3, "is_polar": false, "nearest_neighbours_Å": {"Ni–P": 2.32, "Ni–Sb": 2.45, "La–Ni": 3.05}, "neighbours": {"La": "8 Ni (4 at 3.05 and 4 at 3.21 Å), 7 P (4 at 3.13, 2 at 3.29 and 1 at 3.38 Å) and 2 Sb at 3.29 Å", "Ni1 and Ni2": "4 P at 2.39 Å, 4 Ni at 2.95 Å and 4 La at 3.05 Å [NiP₄ tetrahedron, angles 104 to 122°]", "Ni3": "3 P (1 at 2.32 and 2 at 2.45 Å), 2 Sb at 2.45 Å and 4 La at 3.21 Å", "Sb": "4 Ni at 2.45 Å, 4 P at 2.95 Å and 4 La at 3.29 Å", "P1": "4 Ni at 2.45 Å, 4 Sb at 2.95 Å and 4 La at 3.29 Å [distorted PNi₄Sb₄La₄ cuboctahedron]", "P2": "5 Ni (1 at 2.32 and 4 at 2.39 Å) and 5 La (4 at 3.13 and 1 at 3.38 Å)"}, "lowest_mixture_of_other_formulas": [{"formula": "LaNi5P3", "space_group": "Cmcm", "share_of_atoms": 0.72, "formation_energy_eV_per_atom": -0.864, "structure_is_from": "the Materials Project"}, {"formula": "LaP", "space_group": "Fm-3m", "share_of_atoms": 0.12, "formation_energy_eV_per_atom": -1.823, "structure_is_from": "the Materials Project"}, {"formula": "La2Sb5", "space_group": "P2_1/m", "share_of_atoms": 0.093, "formation_energy_eV_per_atom": -0.896, "structure_is_by_analogy": true}, {"formula": "LaSb", "space_group": "Fm-3m", "share_of_atoms": 0.067, "formation_energy_eV_per_atom": -1.534, "structure_is_from": "the Materials Project"}], "energy_above_that_mixture_meV_per_atom": 125}, "notes_on_the_results": {"notes": ["Through its 7 P, La shares faces with 2 La and 4 Ni, edges with 6 La, 5 Ni and 2 Sb, and corners with 8 La, 11 Ni and 4 Sb. Through their 4 P, Ni1 and Ni2 each share faces with 4 La, edges with 4 Ni, and corners with 8 La and 8 Ni (Ni–P–Ni 119 to 122°). Through its 3 P, Ni3 shares edges with 5 La and 2 Sb, and corners with 3 La, 10 Ni (Ni–P–Ni 106 to 119°) and 4 Sb. Through its 4 P, Sb shares edges with 4 La, 4 Ni and 4 Sb, and corners with 8 La, 8 Ni and 4 Sb (Sb–P–Sb 180°).", "The formation energy is relative to double hcp La, ferromagnetic fcc Ni, rhombohedral Sb and black P (measured enthalpies usually start from red P or else from white P, which lies higher).", "No lower state came from starting with parallel or opposed spins."]}, "run_times": {"relaxation_and_ground_state": ["The learned potential PET-OMat, first guess at the structure, which DFT may not use (10 atoms): 9 s on 4 vCPUs (AMD EPYC).", "r²SCAN single point, 12 runs: from 16 s (10 atoms, 196 k-points, light settings) to 47 s (20 atoms, 98 k-points, spin-polarised, light settings) on 4 vCPUs (Intel Xeon), summing to 6.1 min.", "r²SCAN single point (20 atoms, 128 k-points, spin-polarised, light settings): 33 s on 16 vCPUs (Intel Xeon).", "r²SCAN relaxation (10 atoms, 256 k-points, 5 steps): 13 s on 16 vCPUs (Intel Xeon).", "r²SCAN single point with band energies (10 atoms, 256 k-points, bands at 144 k-points): 31 s on 16 vCPUs (Intel Xeon).", "r²SCAN single point with density of states (10 atoms, 147 k-points, 1,176-point k-mesh for the density of states): 33 s on 4 vCPUs (Intel Xeon).", "r²SCAN+SOC single point with density of states (10 atoms, 147 k-points, 1,176-point k-mesh for the density of states): 38 s on 16 vCPUs (Intel Xeon).", "Together these used 58 vCPU-minutes."]}}